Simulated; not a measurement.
{"formula": "Ca6AgAu2", "space_group": "Immm", "property": "pair of antisites", "of": {"defect": "Ag and Au on each other's sites", "charge": 0}, "method": {"name": "r²SCAN supercell, relaxed in a fixed cell", "program": "dft", "known_error": "It wasn't checked against measurement; in our tests larger cells changed it by up to 0.52 eV, and may change it by more where the two atoms aren't neighbours or leave their sites."}, "notes": ["Two nearby atoms of unlike elements, from among Ag, Au and Ca, were exchanged in a supercell of 54 atoms that repeats every 10.1 Å, and all atoms were relaxed in the fixed cell.", "An element's sites are numbered in the order in which the structure lists them.", "The values leave out spin–orbit coupling."], "structure": {"cell": {"a": 9.702, "b": 10.101, "c": 11.138}, "sites": [["Ca", "8l", 0, 0.1909, 0.2454], ["Ca", "8m", 0.3145, 0, 0.3429], ["Ca", "8n", 0.2862, 0.1751, 0], ["Ag", "2a", 0, 0, 0], ["Ag", "2c", 0.5, 0.5, 0], ["Au", "4g", 0, 0.3103, 0], ["Au", "4j", 0.5, 0, 0.1333]], "relaxed_in": "r²SCAN", "starting_structure": "a calculated one from the Alexandria database"}, "values": {"energy_to_exchange_two_nearby_atoms_eV": 0.26}, "ground_state": {"method": "r²SCAN", "program": "dft", "energy_above_hull_meV_per_atom": 44, "magnetic_order": "none"}, "notes_on_the_results": {"notes": ["The cheapest pair that stays exchanged is Ag1–Au2 (5.07 Å), whose exchange takes 0.26 eV.", "The mean distance to the atoms that were nearest to each site goes from 3.28 to 3.24 Å with Au on Ag1's site (8 Ca and 2 Au) and from 3.04 to 3.07 Å with Ag on Au2's site (6 Ca and 1 Au, which end at 2.88 to 3.16 Å).", "A learned potential (PET-OMat) gave DFT its first guesses, and found no other low minimum by pushing the atoms around this pair, leaving aside any in which it goes back. Also relaxed: Ag1–Au1 (3.13 Å), 0.01 eV higher; Ag2–Au1 (5.22 Å), 0.06 eV higher; Ag2–Au2 (5.26 Å), 0.07 eV higher; Ag1–Ca1 (3.35 Å), 0.42 eV higher; Ag1–Ca3 (6.79 Å), 0.72 eV higher; Ag2–Ca1 (3.43 Å), 0.98 eV higher; Ag1–Ca2 (4.89 Å), 1.00 eV higher; Ag1–Ca3 (7.15 Å), 1.07 eV higher; Au2–Ca1 (3.40 Å), 1.78 eV higher. Part of that comparison is only on the relaxation's coarser k-points. Ag1–Ca3 (3.29 Å), Au1–Ca3 (3.09 Å), Au1–Ca1 (2.99 Å), Au2–Ca3 (3.10 Å) and Au2–Ca2 (2.95 Å) don't count, since on relaxing one of the two atoms goes back to its own site. Further pairs were relaxed only with that potential, which puts Ag2–Ca2 (3.52 Å), Ag2–Ca3 (3.88 Å), Au1–Ca2 (3.16 Å) and 5 more higher, though it can misrank them, but can't rule out Au2–Ca2 (5.60 Å), another Au2–Ca2 (5.60 Å), Au2–Ca1 (5.37 Å) and 4 more."]}, "run_times": {"this_property": ["The learned potential PET-OMat, relaxations of a supercell with an antisite pair, 2 runs (54 atoms): 57 s (14 defect positions) and 71 s (16 defect positions) on 16 vCPUs.", "r²SCAN relaxation in a fixed cell, 17 runs (54 atoms, 9 k-points): from 21 s (4 steps) to 5.7 min (19 steps) on 16 vCPUs, summing to 28 min.", "r²SCAN single point, 36 runs: from 92 s (54 atoms, 9 k-points, spin-polarised) to 10 min (54 atoms, 120 k-points) on 16 vCPUs, summing to 2.2 h.", "r²SCAN single point (18 atoms, 3×3×3 k-mesh): 20 s on 4 vCPUs (Intel Xeon).", "Together these used 43 vCPU-hours.", "Its runs, timed or not, include those on the perfect crystal."]}}